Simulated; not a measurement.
{"formula": "La3Ni2Zn2", "space_group": "C2/m", "property": "relaxed structure and formation energy", "method": {"name": "r²SCAN", "program": "dft", "known_error": "On alloys and other crystals with few anions or none in our tests, it missed measured formation enthalpies by 0.05 eV per atom and volumes by 1.5% on average. Its competing phases and elements may have used any of our builds. Put on one zero, their energies agreed within 0.13 meV per atom in nine of ten, but about one magnetic run in fifty ended in another state."}, "notes": ["A learned potential took the relaxation's first steps, and DFT finished it. No distortion of lower symmetry was looked for, except any that an order of spins or orbitals brings, so the crystal may be unstable against one.", "The hull is built from a list of measured and predicted phases of these elements, in the same method. Most of those were relaxed by a learned potential and then loosely by DFT, which in a few left the potential's cell as it was.", "In our tests the cohesive energies of 22 transition metals missed by 0.4 eV per atom on average, and a compound carries its elements' errors in proportion.", "The states at the Fermi level are averaged over about 0.1 eV.", "A label such as La1 counts that element's sites, in the structure's order.", "The formation energy is relative to double hcp La, ferromagnetic fcc Ni and hcp Zn.", "Our list of phases has no other structure of this formula, so none was compared."], "values": {"formation_energy_eV_per_atom": -0.315, "energy_above_hull_meV_per_atom": 11, "cohesive_energy_eV_per_atom": 3.75, "band_gap_eV": 0.0, "states_at_fermi_level_per_eV_per_atom": 0.94, "unenhanced_sommerfeld_coefficient_mJ_per_K2_per_mol_of_atoms": 2.22, "density_g_per_cm3": 6.69, "volume_Å3_per_atom": 23.59, "magnetic_order": "none", "dimensions_of_bonding": 3, "is_polar": false, "nearest_neighbours_Å": {"Ni–Ni": 2.51, "Ni–Zn": 2.56, "La–Ni": 2.8}, "neighbours": {"La1": "6 Ni (4 at 3.06 and 2 at 3.39 Å), 4 Zn at 3.27 Å and 8 La (2 at 3.85, 2 at 3.96 and 4 at 4.05 Å)", "La2": "3 Ni (2 at 2.80 and 1 at 2.97 Å), 5 Zn (2 at 3.10, 1 at 3.23 and 2 at 3.36 Å) and 7 La at 3.85 to 4.05 Å", "Ni": "2 Ni at 2.51 Å, 1 Zn at 2.56 Å and 6 La at 2.80 to 3.39 Å", "Zn": "1 Ni at 2.56 Å, 1 Zn at 2.73 Å (Ni–Zn–Zn 111°) and 7 La at 3.10 to 3.36 Å"}, "lowest_mixture_of_other_formulas": [{"formula": "La11Ni4Zn9", "space_group": "Cmmm", "share_of_atoms": 0.596, "formation_energy_eV_per_atom": -0.332, "structure_is_from": "Alexandria"}, {"formula": "La3Ni4Zn2", "space_group": "C2/m", "share_of_atoms": 0.28, "formation_energy_eV_per_atom": -0.342, "structure_is_from": "OQMD"}, {"formula": "LaNi", "space_group": "Cmcm", "share_of_atoms": 0.124, "formation_energy_eV_per_atom": -0.264, "structure_is_from": "the Materials Project"}], "energy_above_that_mixture_meV_per_atom": 11}, "structure": {"cell": {"a": 11.224, "b": 3.961, "c": 7.877, "beta": 109.42}, "sites": [["La", "2a", 0, 0, 0], ["La", "4i", 0.1934, 0, 0.6777], ["Ni", "4i", 0.3153, 0, 0.075], ["Zn", "4i", 0.4772, 0, 0.66]], "relaxed_in": "r²SCAN", "before_relaxation": {"source": "a calculated one from the Alexandria database", "space_group": "C2/m", "cell": {"a": 11.233, "b": 3.973, "c": 7.933, "beta": 109.32}, "sites": [["La", "2a", 0, 0, 0], ["La", "4i", 0.1936, 0, 0.6761], ["Ni", "4i", 0.3163, 0, 0.074], ["Zn", "4i", 0.4755, 0, 0.6598]]}}, "notes_on_the_results": {"notes": ["The relaxed crystal is itself among the listed phases, one from Alexandria.", "No lower state came from starting with parallel or opposed spins."]}, "run_times": {"relaxation_and_ground_state": ["The learned potential PET-OMat, first guess at the structure, which DFT may not use (7 atoms): 9 s on 4 vCPUs (AMD EPYC).", "r²SCAN single point, 13 runs (7 atoms): from 11 s (225 k-points, light settings) to 43 s (225 k-points, spin-polarised, light settings) on 4 vCPUs (AMD EPYC), summing to 5.4 min.", "r²SCAN single point, 6 runs: from 11 s (7 atoms, 648 k-points) to 15 s (14 atoms, 120 k-points, spin-polarised, light settings) on 16 vCPUs (AMD EPYC), summing to 78 s.", "r²SCAN relaxation (7 atoms, 240 k-points, 6 steps): 14 s on 16 vCPUs (AMD EPYC).", "r²SCAN single point with band energies (7 atoms, 288 k-points, bands at 432 k-points): 16 s on 16 vCPUs (AMD EPYC).", "Together these used 51 vCPU-minutes."]}}